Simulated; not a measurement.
{"formula": "K2NpPu2S6", "space_group": "C2/m", "property": "magnetic ground state among collinear orders", "method": {"name": "r²SCAN+rVV10", "program": "dft", "known_error": "On compounds of Ce, Yb and the actinides in our tests, it told rightly whether a magnet has a net moment or is an antiferromagnet in 29 of 41, and gave moments to 30 of 43 that have no magnetic order."}, "notes": ["The moments are spins alone, and a site's is that within a sphere whose radius is about 0.4 of its atom's shortest bond.", "A label such as S1 counts that element's sites, in the structure's order.", "A partly filled 5f shell has several states in r²SCAN, and a calculation can end in one that is up to 0.1 eV per atom above the lowest, with another gap and another ranking of the magnetic orders.", "The moments on neptunium and plutonium are the spins alone, without the orbital moment, which opposes the spin and is usually as large or larger. The real moments on neptunium and plutonium, and their order, may be quite different, or they may vanish. With five 5f electrons plutonium's real moment is about 1 μB at most, and with six it is zero, so a larger spin here doesn't mean a larger real moment.", "r²SCAN puts the filled 5f levels of neptunium and plutonium too high and the empty ones too low, so the real gap may be much wider than r²SCAN's."], "caution": "Some of these results are doubtful; see the notes after them.", "structure": {"cell": {"a": 7.114, "b": 12.174, "c": 7.684, "beta": 108}, "sites": [["K", "4g", 0, 0.1691, 0], ["Np", "2c", 0, 0, 0.5], ["Pu", "4h", 0, 0.3342, 0.5], ["S", "4i", 0.2547, 0, 0.3015], ["S", "8j", 0.2285, 0.1643, 0.6986]], "relaxed_in": "r²SCAN+rVV10", "starting_structure": "a calculated one from the Alexandria database"}, "values": {"magnetic_order": "ferromagnetic", "kind_of_order_is_decided_in_this_method": false, "net_moment_μB_per_formula_unit": 13.0, "magnetisation_T": 0.48, "site_moments_μB": {"Np": 3.07, "Pu": 4.68, "S1": -0.08, "S2": -0.08}, "list_of_orders": [{"order": "parallel spins", "energy_meV_per_magnetic_atom": 0}, {"order": "spins opposed in none of the Pu–Pu pairs at 4.04 Å, none of the Np–Pu pairs at 4.07 Å, none at 4.09 Å and all at 7.67 Å", "energy_meV_per_magnetic_atom": 0.0}, {"order": "spins opposed in none of the Pu–Pu pairs at 4.04 Å, none of the Np–Pu pairs at 4.07 Å, half at 4.09 Å and none at 7.67 Å", "energy_meV_per_magnetic_atom": 14.8}, {"order": "spins opposed in all of the Pu–Pu pairs at 4.04 Å, none of the Np–Pu pairs at 4.07 Å, half at 4.09 Å and half at 7.67 Å", "energy_meV_per_magnetic_atom": 20}, {"order": "Np opposed to Pu (spins opposed in none of the Pu–Pu pairs at 4.04 Å, all of the Np–Pu pairs at 4.07 Å, all at 4.09 Å and all at 7.67 Å)", "energy_meV_per_magnetic_atom": 42}]}, "ground_state": {"method": "r²SCAN+rVV10", "program": "dft", "energy_above_hull_meV_per_atom": null}, "notes_on_the_results": {"notes": ["By their coarse meshes of k-points, the list's energies can be several meV off.", "The magnetic order is undecided, since the lowest states are too close to rank with confidence. One of them has opposed spins and no net moment, and the values are for another.", "This is the lowest state found from 13 collinear starts. The list's distances and energies, per Np or Pu atom, are from rougher runs with fewer k-points, on the structure relaxed from parallel spins. With the full k-points, and relaxed only where that promised a gain, the best other state lies within 0.1 meV per Np or Pu atom of it. The list leaves out further states.", "The f electrons can settle in several states here, and a plain start needn't reach the lowest. So after a first relaxation and search of the magnetic orders, the DFT code searched for it, on coarse settings and with no symmetry imposed. The r²SCAN+rVV10 structure and order were then found again, starting from that search's orbitals. A lower state may still exist, as in a larger cell. The starts and orders that this record tells of are the second search's. Each search of the orbitals was also tried with a negligible U, of 10⁻⁶ eV, which can change where it ends. The crystal isn't compared with competing phases, since their orbitals weren't searched in that way. The ground state wasn't run with spin–orbit coupling."]}}